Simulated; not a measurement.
{"formula": "C12H8Cl2N2", "space_group": "P2_1/c", "property": "Bader charges", "method": {"name": "r²SCAN+rVV10, with Bader's analysis of the density", "program": "our DFT code", "known_error": "In our tests on over 100 crystals, our DFT code's and VASP's mean charges of an element differed by 0.01 e in the median, and by about 0.3 e at most, in perchlorates, where our DFT code's match a calculation with all the electrons."}, "notes": ["Sites are numbered by element in the order of the structure's list, and are given only where an element's atoms differ by 0.05 e or more.", "A Bader charge is not an oxidation state: in a salt it's usually smaller, and in an alloy it also counts how the atoms share the space.", "Our own script averages the atoms' charges, and gives any maximum of the density on a bond between two like atoms of a non-metal or metalloid to those atoms.", "The remaining notes are on the crystal's structure and ground state.", "In a crystal of molecules, the gap in r²SCAN+rVV10 was typically 35 to 45% narrower than by G₀W₀ in our tests."], "values": {"mean_charges_e": {"C": 0.07, "H": 0.09, "N": -0.51, "Cl": -0.25}, "charges_of_unlike_sites_e": {"C1": 0.38, "C2": -0.02, "C3": 0.01, "C4": -0.02, "C5": 0.04, "C6": 0.01}, "mean_basin_volumes_Å3": {"C": 10.3, "H": 6.3, "N": 14.7, "Cl": 29.1}}, "structure": {"cell": {"a": 12.653, "b": 3.739, "c": 11.494, "beta": 105.97}, "sites": [["C", "4e", 0.1176, 0.0143, 0.4456], ["C", "4e", 0.1392, 0.1417, 0.3402], ["C", "4e", 0.2018, 0.6349, 0.0387], ["C", "4e", 0.2451, 0.1211, 0.328], ["C", "4e", 0.3059, 0.6544, 0.0231], ["C", "4e", 0.3292, 0.5303, 0.9186], ["H", "4e", 0.0731, 0.2593, 0.2698], ["H", "4e", 0.1837, 0.7341, 0.1195], ["H", "4e", 0.2633, 0.2235, 0.2474], ["H", "4e", 0.4116, 0.5516, 0.9088], ["N", "4e", 0.0081, 0.0459, 0.4505], ["Cl", "4e", 0.4124, 0.6627, 0.6373]], "relaxed_in": "r²SCAN+rVV10", "starting_structure": "a measured one from the Crystallography Open Database"}, "ground_state": {"method": "r²SCAN+rVV10", "program": "our DFT code", "energy_above_hull_meV_per_atom": 391, "magnetic_order": "none"}, "run_times": {"this_property": ["Our DFT code, r²SCAN+rVV10 single point with Bader charges (48 atoms, 72 k-points): 25 s on 16 vCPUs (AMD EPYC)."]}}